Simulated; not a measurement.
{"formula": "Fe4Te3S", "space_group": "P4mm", "property": "effective masses", "method": {"name": "r²SCAN+rVV10 without spin–orbit coupling or phonons, as the bare bands' conductivity masses, averaged over each edge's carriers at 300 K", "program": "The DFT code and BoltzTraP2 26.3.1"}, "notes": ["A carrier's mass is the harmonic mean over directions.", "The distance to the next band is the least at one k-point, among the states within 0.1 eV of the edge.", "The masses are averaged over magnetic domains.", "The moments are held in their order, which a real crystal may have lost at 300 K. Another order, even of nearly the same energy, can halve or double a heavy mass.", "Values are capped at 50 mₑ. A heavier mass is only rough, and the interpolation's noise can make it far too light.", "The remaining notes are on the crystal's structure and ground state.", "In square sheets of Fe in tetrahedra, r²SCAN gives moments that are too large, and often a gap. Real crystals with such sheets are mostly metals, with smaller moments or, as in FeSe and LiFeAs, no magnetic order.", "r²SCAN+rVV10 can choose the wrong magnetic order, or give one to a crystal that really has none."], "caution": "Some of these results are doubtful; see the notes after them.", "values": {"electron_mass_mₑ": 3.2, "electron_masses_by_direction_mₑ": {"in the ab plane": 2.5, "along c": 6.6}, "electron_density_of_states_mass_mₑ": 6.2, "effective_density_of_conduction_states_at_300_K_per_cm3": 3.8e+20, "distance_to_the_next_conduction_band_of_its_spin_eV": 0.0, "hole_mass_mₑ": 1.3, "hole_masses_by_direction_mₑ": {"in the ab plane": 0.84, "along c": "over 50"}, "hole_density_of_states_mass_mₑ": 2.0, "effective_density_of_valence_states_at_300_K_per_cm3": 7.1e+19, "distance_to_the_next_valence_band_of_its_spin_eV": 0.33}, "structure": {"cell": {"a": 3.966, "c": 11.863}, "sites": [["Fe", "2c", 0.5, 0, 0], ["Fe", "2c", 0.5, 0, 0.471], ["Te", "1a", 0, 0, 0.1421], ["Te", "1a", 0, 0, 0.6139], ["Te", "1b", 0.5, 0.5, 0.8574], ["S", "1b", 0.5, 0.5, 0.3726]], "relaxed_in": "r²SCAN+rVV10", "starting_structure": "a calculated one from the Alexandria database"}, "ground_state": {"method": "r²SCAN+rVV10", "program": "dft", "energy_above_hull_meV_per_atom": 3, "magnetic_order": "antiferromagnetic"}, "notes_on_the_results": {"notes": ["Holes: 0.84 mₑ in the ab plane and 2200 along c, with a harmonic mean of 1.27. Their density-of-states mass, with all bands and valleys, is 2.00 mₑ. At the edge's own wavevector, the next band of its spin lies 0.39 eV lower. Among the states within 0.1 eV of the edge, that vertical distance falls to about 0.33 eV.", "The gap of these bands, 0.37 eV, is well under HSE06's, 1.01, but HSE06 can overstate the gaps of such compounds, so either may be the nearer.", "The real crystal may be a metal, without these band edges.", "The magnetic cell is twice as large as the crystal's primitive cell. That folds the bands, so the next band can be the same one, brought from another wavevector.", "The remaining notes are on the crystal's structure and ground state.", "Learned potentials relaxed some other structures of this formula and put them higher, and DFT didn't calculate them, so one may still be lower.", "In its magnetic order, a distortion strains the crystal by up to 3.0%, which is averaged out in the structure that is given."], "on_the_method": {"known_error": "We have no test on magnets or on bands as narrow as its electrons', whose masses depend strongly on the functional, and whose real carriers often hop as small polarons."}}, "run_times": {"this_property": ["r²SCAN+rVV10 single point with band energies, 7 runs (16 atoms, 100 k-points, spin-polarised): from 17 s (bands at 1 k-point) to 4.1 min (bands at 320 k-points) on 16 vCPUs, summing to 11 min.", "BoltzTraP2, band interpolation and Boltzmann transport (16 atoms, 14 bands, 465 irreducible k-points): 15 s on 4 vCPUs (AMD EPYC).", "Together these used 2.9 vCPU-hours."]}}